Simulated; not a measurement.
{"formula": "Ba4MnTa3O12", "space_group": "Im-3m", "property": "relaxed structure and formation energy", "method": {"name": "r²SCAN+U (U = 1.7 eV on Mn)", "program": "dft", "known_error": "On oxides and halides with a U in our tests, it missed measured formation enthalpies by 0.03 eV per atom and volumes by 1% on average. Its competing phases and elements may have used any of our builds. Put on one zero, their energies agreed within 0.13 meV per atom in nine of ten, but about one magnetic run in fifty ended in another state."}, "notes": ["A learned potential took the relaxation's first steps, and DFT finished it. No distortion of lower symmetry was looked for, except any that an order of spins or orbitals brings, so the crystal may be unstable against one.", "The values with spin–orbit coupling rest on a further run, with no atom moved and the spins started along c. All the others leave it out.", "The hull is built from a list of measured and predicted phases of these elements, in the same method. Most of those were relaxed by a learned potential and then loosely by DFT, which in a few left the potential's cell as it was.", "The energies of the metals with a U, and of O₂, F₂ and Cl₂, each have a shift that is fitted to measured formation enthalpies.", "The states at the Fermi level are averaged over about 0.1 eV.", "A label such as O1 counts that element's sites, in the structure's order.", "The formation energy is relative to bcc Ba, Mn's fitted energy, bcc Ta and O₂'s fitted energy.", "Our list of phases has no other structure of this formula, so none was compared.", "r²SCAN+U can choose the wrong magnetic order, or give one to a crystal that really has none."], "caution": "Some of these results are doubtful; see the notes after them.", "structure": {"cell": {"a": 8.232}, "sites": [["Ba", "8c", 0.25, 0.25, 0.25], ["Mn", "2a", 0, 0, 0], ["Ta", "6b", 0, 0.5, 0.5], ["O", "12d", 0.25, 0, 0.5], ["O", "12e", 0.2637, 0, 0]], "relaxed_in": "r²SCAN+U (U = 1.7 eV on Mn)", "before_relaxation": {"source": "a calculated one from the Alexandria database", "space_group": "Im-3m", "cell": {"a": 8.317}, "sites": [["Ba", "8c", 0.25, 0.25, 0.25], ["Mn", "2a", 0, 0, 0], ["Ta", "6b", 0, 0.5, 0.5], ["O", "12d", 0.25, 0, 0.5], ["O", "12e", 0.264, 0, 0]]}}, "values": {"formation_energy_eV_per_atom": -3.224, "energy_above_hull_meV_per_atom": 42, "band_gap_eV": 0.0, "states_at_fermi_level_per_eV_per_atom": 0.17, "unenhanced_sommerfeld_coefficient_mJ_per_K2_per_mol_of_atoms": 0.4, "density_g_per_cm3": 7.97, "volume_Å3_per_atom": 13.95, "magnetic_order": "ferromagnetic", "kind_of_order_is_decided_in_this_method": true, "net_moment_μB_per_formula_unit": 4.0, "formation_energy_with_spin_orbit_eV_per_atom": -3.223, "band_gap_with_spin_orbit_eV": 0.0, "states_at_fermi_level_with_spin_orbit_per_eV_per_atom": 0.18, "dimensions_of_bonding": 3, "is_polar": false, "nearest_neighbours_Å": {"Ta–O": 1.94, "Mn–O": 2.17, "Ba–O": 2.91}, "neighbours": {"Ba": "12 O at 2.91 Å [BaO₁₂ cuboctahedron]", "Mn": "6 O at 2.17 Å [MnO₆ octahedron]", "Ta": "6 O (2 at 1.94 and 4 at 2.06 Å) [TaO₆ octahedron]", "O1": "2 Ta at 2.06 Å (180° apart) and 4 Ba at 2.91 Å", "O2": "1 Ta at 1.94 Å, 1 Mn at 2.17 Å (Ta–O–Mn 180°) and 4 Ba at 2.91 Å"}, "shortest_distances_of_other_pairs_Å": {"Ba–Mn": 3.56, "Ba–Ta": 3.56}, "lowest_mixture_of_other_formulas": [{"formula": "Ba5Ta4O15", "space_group": "P-3m1", "share_of_atoms": 0.6, "formation_energy_eV_per_atom": -3.408, "structure_is_from": "the Materials Project"}, {"formula": "Ba3MnTa2O9", "space_group": "P-3m1", "share_of_atoms": 0.375, "formation_energy_eV_per_atom": -3.257, "structure_is_from": "the Materials Project"}, {"formula": "Mn", "share_of_atoms": 0.025}], "energy_above_that_mixture_meV_per_atom": 42}, "notes_on_the_results": {"notes": ["Through its 12 O, Ba shares faces with 6 Ba, 2 Mn and 6 Ta, and corners with 12 Ba. Through its 6 O, Mn shares faces with 8 Ba, and corners with 6 Ta. Through its 6 O, Ta shares faces with 8 Ba, and corners with 2 Mn and 4 Ta (Ta–O–Ta 180°).", "The lowest calculated mixture of competing phases rests on the fitted energy of Mn, with which that metal's compounds are usually off by 0.1 eV for each of its atoms, and seldom by over 0.3. Alloys and other metal-rich compounds of Mn are left out in r²SCAN+U, and one of them might lower the mixture.", "The Mn ions lie on a symmetry axis and, by a rough count from the net moment, may have their d level partly filled. Uniform strains that split it led to no clearly lower state, but no run started from a Jahn–Teller distortion that alternates from ion to ion. So r²SCAN+U could have missed a gap that needs such a distortion, or an order of the orbitals or charges.", "Occupations of the d shells' natural orbitals, out of 1 for each spin, with U = 1.7 eV on Mn: Mn, majority 0.99 × 5 and minority 0.09 × 2, 0.04 × 3.", "The electrons with a U may settle in several states, and this is the lowest that a search found in this cell.", "Its Fermi level lies about 0.5 eV above a gap of about 1.1 eV, with 1 electron between them for every 20 atoms.", "The crystal comes out as a metal with its U, which suits insulators: a U favours moments, and an order of charges or orbitals that would open a gap can be missed."]}, "run_times": {"relaxation_and_ground_state": ["The learned potential PET-OMat, first guess at the structure, which DFT may not use (20 atoms): 11 s on 4 vCPUs (Intel Xeon).", "r²SCAN+U single point, 10 runs (spin-polarised): from 15 s (20 atoms, 3×3×3 k-mesh, light settings) to 61 s (40 atoms, 32 k-points, light settings) on 4 vCPUs (Intel Xeon), summing to 4.5 min.", "r²SCAN+U single point, 6 runs (spin-polarised): from 7 s (20 atoms, 7×7×7 k-mesh) to 5.0 min (80 atoms, 128 k-points) on 16 vCPUs, summing to 6.2 min.", "r²SCAN+U search for the lowest filling of the orbitals, 2 runs (20 atoms, 2×2×2 k-mesh, spin-polarised, light settings): 14 to 15 s each on 4 vCPUs (Intel Xeon).", "r²SCAN+U relaxation, 4 runs (spin-polarised): from 9 s (20 atoms, 6×6×6 k-mesh, 4 steps) to 5.0 min (80 atoms, 48 k-points, 6 steps) on 16 vCPUs, summing to 6.2 min.", "r²SCAN+U single point with band energies, 3 runs (20 atoms, 8×8×8 k-mesh, spin-polarised): from 17 s (bands at 9 k-points) to 37 s (bands at 17 k-points) on 16 vCPUs (Intel Xeon), summing to 84 s.", "r²SCAN+U single point with density of states (20 atoms, 4×4×4 k-mesh, 8×8×8 k-mesh for the density of states, spin-polarised): 10 s on 16 vCPUs (AMD EPYC).", "r²SCAN+U+SOC single point with density of states (20 atoms, 4×4×4 k-mesh, 8×8×8 k-mesh for the density of states): 34 s on 16 vCPUs (AMD EPYC).", "Together these used 4.2 vCPU-hours."]}}